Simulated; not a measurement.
{"formula": "In5Bi", "space_group": "R32", "property": "surface energy and work function", "of": {"face": "(1 0 -1 1)", "terminations": ["half a plane of In, with In at 0.87 Å and In at 1.57 Å beneath it as cut", "half a plane of In, with In at 0.87 Å and In at 1.57 Å beneath it as cut"]}, "method": {"name": "r²SCAN on a slab", "program": "dft"}, "notes": ["The cut leaves half of one plane on each side, and a face that ends in a whole plane can have very different values.", "The cut breaks 28.9 In–In (3.28 to 3.61 Å) and 8.7 In–Bi (3.36 to 3.47 Å) bonds per nm², for the two new faces together.", "The slab's two sides end in the same planes, but their atoms may lie differently, so its energy and stress are their means, and any pair of numbers has one for each.", "The slab is bare and stoichiometric. A learned potential (PET-OMat) chose its cut and starting positions, from which r²SCAN relaxed it, with its middle held.", "The values leave out spin–orbit coupling."], "caution": "Some of these results are doubtful; see the notes after them.", "structure": {"cell": {"a": 5.799, "c": 17.171}, "sites": [["In", "6c", 0, 0, 0.1794], ["In", "9d", 0.3261, 0, 0], ["Bi", "3b", 0, 0, 0.5]], "relaxed_in": "r²SCAN", "starting_structure": "a calculated one, made by putting other elements into a structure from the Materials Project or the Crystallography Open Database and relaxing it with the learned potential PET-OMat", "slab": {"atoms": 36, "thickness_A": 14.5, "surface_cell": {"a": 6.63, "b": 10.55, "gamma": 98.5}}}, "values": {"mean_surface_energy_J_per_m2": null, "work_function_eV": null}, "ground_state": {"method": "r²SCAN", "program": "dft", "energy_above_hull_meV_per_atom": 82, "magnetic_order": "none"}, "notes_on_the_results": {"notes": ["More than 3.5 Å below the face, neighbouring atoms move 1.4 Å against each other as the slab relaxes, so it may no longer be a piece of this crystal. So its figures are unreliable, and none is given as a value.", "The remaining notes are on the crystal's structure and ground state.", "Another structure of this formula, one from Alexandria in space group Cmmm, lies 10 meV per atom below the crystal."], "on_the_method": {"known_error": "None applies, since it gives no value."}}, "run_times": {"this_property": ["The learned potential PET-OMat, first guess at the structure, which DFT may not use (6 atoms): 13 s on 4 vCPUs (AMD EPYC).", "The learned potential PET-OMat, screening and relaxations of candidate slabs, 3 runs (at most 112 atoms): from 43 s (1 face) to 4.8 min (14 faces) on 16 vCPUs, summing to 6.3 min.", "r²SCAN relaxation in a fixed cell, 7 runs (cell with vacuum): from 82 s (18 atoms, 49 k-points, 4 steps) to 98 min (48 atoms, 24 k-points, 20 steps) on 16 vCPUs, summing to 3.0 h.", "r²SCAN single point, 11 runs: from 15 s (18 atoms, 100 k-points, cell with vacuum) to 7.6 min (36 atoms, 60 k-points, cell with vacuum) on 16 vCPUs, summing to 23 min.", "r²SCAN single point, 3 runs (6 atoms): from 43 s (1,200 k-points) to 2.6 min (1,260 k-points) on 4 vCPUs (AMD EPYC), summing to 4.8 min.", "r²SCAN relaxation in a fixed cell, unconverged (36 atoms, 28 k-points, cell with vacuum, 50 steps): 77 min on 16 vCPUs (AMD EPYC).", "Together these used 77 vCPU-hours.", "These runs were for 7 cuts of its faces together."]}}